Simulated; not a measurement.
{"formula": "Rb2SnTe5", "space_group": "I4/mcm", "property": "Bader charges", "method": {"name": "r²SCAN+rVV10, with Bader's analysis of the density", "program": "our DFT code", "known_error": "In our tests on over 100 crystals, our DFT code's and VASP's mean charges of an element differed by 0.01 e in the median, and by about 0.3 e at most, in perchlorates, where our DFT code's match a calculation with all the electrons."}, "notes": ["Sites are numbered by element in the order of the structure's list, and are given only where an element's atoms differ by 0.05 e or more.", "A Bader charge is not an oxidation state: in a salt it's usually smaller, and in an alloy it also counts how the atoms share the space.", "Our own script averages the atoms' charges, and gives any maximum of the density on a bond between two like atoms of a non-metal or metalloid to those atoms.", "The values leave out spin–orbit coupling.", "The remaining notes are on the crystal's structure and ground state.", "Without spin–orbit coupling, a narrow gap in r²SCAN+rVV10 of a compound of Sb, Te, Hg or Tl can be too wide as well as too narrow."], "values": {"mean_charges_e": {"Rb": 0.78, "Sn": 0.79, "Te": -0.47}, "charges_of_unlike_sites_e": {"Rb1": 0.75, "Rb2": 0.8, "Te1": 0.03, "Te2": -0.6}, "mean_basin_volumes_Å3": {"Rb": 27.6, "Sn": 24.2, "Te": 42.5}}, "structure": {"cell": {"a": 8.676, "c": 15.517}, "sites": [["Rb", "4a", 0, 0, 0.25], ["Rb", "4c", 0, 0, 0], ["Sn", "4b", 0, 0.5, 0.25], ["Te", "4d", 0, 0.5, 0], ["Te", "16l", 0.1769, 0.6769, 0.1369]], "relaxed_in": "r²SCAN+rVV10", "starting_structure": "a calculated one from the Materials Project"}, "ground_state": {"method": "r²SCAN+rVV10", "program": "our DFT code", "energy_above_hull_meV_per_atom": 0, "magnetic_order": "none"}, "notes_on_the_results": {"notes": ["The remaining notes are on the crystal's structure and ground state.", "The crystal's relaxation began in space group I4cm with 16 atoms in the primitive cell, and ended within 0.03 Å of the higher symmetry of space group I4/mcm."]}, "run_times": {"this_property": ["Our DFT code, r²SCAN+rVV10 single point with Bader charges (16 atoms, 75 k-points): 68 s on 4 vCPUs (AMD EPYC)."]}}